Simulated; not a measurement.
{"property": "migration barrier of a dopant or an impurity", "host": "Y2O3", "host_structure": "bixbyite", "guest": "As", "defect": "interstitial As", "charge": -1, "unpaired_electrons": 0, "choice_of_charge": "A rough first look in r²SCAN tried the charges +5, +3, +1 and −1. This one was taken as the lowest of those over part of the gap. It needn't be the stable one at a given Fermi level.", "definition": "The highest point of the lowest path that was found on which the guest can travel without end in at least one direction, counted from the defect's lowest form (a form is a relaxed local minimum), at a fixed charge and spin. As for diffusion in equilibrium, the path needn't pass through that form, though a guest that starts there has to get out of it first. The guest may take a host atom's site while that atom stays beside it (within 3.3 Å for the lowest form, unless the path has a lower one, and about 4.7 Å on the way, or 0.3 Å more in the larger cell). It leaves out the energy to form the defect, and any trapping at others.", "method": "Plane-wave PAW DFT in our DFT code, on the host's r²SCAN lattice, with the supercell fixed and all atoms free. Forms were relaxed from many starts and joined by climbing-image elastic bands, in r²SCAN at 420 eV, in 80 sites with one mean-value k-point. The search then went on from its low forms and hops in 320 sites with the Γ point. In all it took 127 relaxations and 95 bands in r²SCAN. r²SCAN's barrier is from single points on the deciding structures, at 520 eV with one mean-value k-point. HSE06's adds to each of those the change from r²SCAN to HSE06 in the 80-site cell, where both relaxed the forms and the bands. HSE06 had no search of its own. The barrier has no spin polarisation. Single points at 420 eV, with the searches' k-points, then tested the lowest form and the highest saddle against r²SCAN's triplet and, if that lay under 2.5 eV above, against a start with opposite spins. Warnings about magnetism can come from those. A charged cell has a uniform background, and no correction, which would nearly cancel in a barrier. There is no zero-point, thermal, spin–orbit or added dispersion term.", "known_errors": "Against measured barriers of interstitials, r²SCAN missed 13 in covalent semiconductors, mostly silicon, by 0.11 eV on average (at worst 0.75 too low); 5 of H, Li and He in TiO₂, SnO₂ and In₂O₃ by 0.42 eV on average (at worst 1.15 too low); and 10 loosely measured ones, most in nitrides, by 0.43 eV on average (at worst 1.15 too low). HSE06 did about as well. None was of a halogen or in HfO₂, ZrO₂ or Al₂O₃, and a measured barrier can include trapping or be along a harder direction. The search can miss a lower form or path. A second one, with other random starts and twice the effort, moved 3 of 97 barriers by over 0.1 eV. VASP, on the same structures, came within 0.02 eV of 18 r²SCAN barriers of closed-shell defects in hosts with a gap, on average, and 0.11 at worst.", "migration_barrier_eV": {"r2SCAN": 1.16, "HSE06": 1.21}, "r2SCAN_barrier_is_for_travel": "in all three dimensions", "directions": {"about": "These are r²SCAN's as relaxed, and those by extent count from form A. Directions and planes are in the conventional cell, and stand for their equivalents, which together may span more dimensions than one path does. All but the lowest had a lighter search, and so are upper bounds.", "r2SCAN_barriers_by_extent_of_travel_eV": {"in all three dimensions": 1.16}}, "path": {"about": "Structures and energies here are r²SCAN's as relaxed, before the final single points, and energies count from form A. A letter stands for all of a form's copies by symmetry, and a hop may be taken either way. Up to five of the lowest forms are listed, with those on the path. Other atoms than those named may lie well off their sites.", "forms": {"A": {"r2SCAN_energy_eV": 0.0, "is": "As between the sites. Nearest to the guest are 2 O at 1.98 to 2.11 Å."}, "B": {"r2SCAN_energy_eV": 0.04, "is": "As 0.7 Å from a site of O, with a displaced O atom 1.9 Å from it. Nearest to the guest are 1 O at 1.85 Å."}, "C": {"r2SCAN_energy_eV": 0.31, "is": "As 0.9 Å from a site of O, with a displaced O atom 1.9 Å from it. Nearest to the guest are 1 O at 1.86 Å."}, "D": {"r2SCAN_energy_eV": 0.35, "is": "As between the sites. Nearest to the guest are 1 O at 1.89 Å."}, "E": {"r2SCAN_energy_eV": 0.38, "is": "As between the sites. Nearest to the guest are 1 O at 1.94 Å."}}, "hops": [{"hop": 1, "between": ["A", "B"], "largest_moves": "O by 2.2 Å and As by 1.1 Å", "r2SCAN_energies_along_it_eV": [0.0, 0.52, 1.16, 0.87, 0.51, 0.43, 0.21, 0.04], "is_the_highest": true}, {"hop": 2, "between": ["B", "B"], "largest_moves": "As by 3.0 Å, O by 2.1 Å and O by 1.9 Å", "r2SCAN_energies_along_it_eV": [0.04, 0.28, 0.6, 0.61, 0.59, 0.54, 0.47, 0.33, 0.04]}, {"hop": 3, "between": ["A", "A"], "largest_moves": "O by 0.5 Å and O by 0.5 Å", "r2SCAN_energies_along_it_eV": [0.0, 0.01, 0.01, 0.01, 0.0]}], "a_sequence_of_hops_that_repeats": [1, 2, 1, 3], "at_the_highest_saddle": "Nearest to the guest are 1 O at 1.91 Å."}, "r2SCAN_as_relaxed_by_sites_in_the_supercell_eV": {"80": 1.21, "320": 1.16, "80, for the larger cell's form and saddle": 1.21}, "structures": {"about": "The cells are the host's r²SCAN ones. The atoms are those within 4.5 Å of the guest, in Å from it, as r²SCAN relaxed them. The saddle needn't lie beside the lowest form.", "space_group": "Ia-3 (206)", "conventional_cell_ang": [[10.609, 0.0, 0.0], [0.0, 10.609, 0.0], [0.0, 0.0, 10.609]], "supercell_ang": [[-10.609, 10.609, 10.609], [10.609, -10.609, 10.609], [10.609, 10.609, -10.609]], "lowest_form": ["As 0.00 0.00 0.00", "O 1.34 -0.08 -1.45", "O -1.40 -0.47 1.51", "Y -0.22 -2.52 0.22", "Y -0.17 1.08 -2.58", "Y 2.61 1.09 -0.16", "Y -0.06 0.97 2.72", "Y -2.76 0.97 0.42", "O 1.54 2.21 1.47", "O -1.80 2.20 -1.23", "O 1.23 2.63 -1.50", "Y -0.14 3.28 0.12", "O -1.50 2.45 1.75", "O -1.57 -2.99 -1.51", "O 1.25 -3.00 1.83", "O 1.36 -3.31 -1.16", "Y 2.22 -1.67 -2.59", "O -1.51 -0.50 -3.59", "O 3.73 -0.07 1.39", "O 1.26 -0.53 3.83", "O -3.97 -0.10 -1.15", "O -1.74 -3.46 1.51", "Y -2.51 -1.71 2.86", "O 3.92 -0.58 -1.52", "O 1.34 -0.09 -4.04", "Y 2.83 -1.68 2.74", "Y -3.09 -1.68 -2.50"], "highest_saddle": ["As 0.00 0.00 0.00", "O 1.02 0.27 1.60", "O 0.45 -1.82 -1.65", "Y 2.49 -0.46 -0.20", "Y -1.10 2.46 -0.21", "Y -0.97 -0.10 2.59", "O -2.05 0.95 -1.80", "Y -0.84 -2.92 -0.18", "O -2.48 1.33 1.23", "O -2.10 -1.69 1.49", "Y -0.90 -0.72 -2.93", "Y -3.17 -0.35 -0.15", "O -2.40 -1.96 -1.55", "Y 1.83 2.23 2.17", "O 3.05 1.23 -1.60", "O 0.55 3.35 -1.58", "O 0.16 3.55 1.32", "O 3.07 -2.10 1.21", "O 3.60 0.90 1.27", "O 0.13 -1.66 3.71", "O 0.60 1.33 3.89", "O 0.17 0.87 -4.06", "Y 1.74 2.21 -3.14", "O 0.61 -4.05 1.19", "O 3.49 -1.74 -1.75", "Y 1.79 -3.12 -2.59", "Y 1.76 -2.98 2.80"]}, "warnings_in_any_run_including_those_set_aside": {"cutoff_below_recommended": "The cutoff of 420 eV is below the recommended 500 eV.", "changed_orbitals": "An atom's p, d or f electrons moved to other orbitals or atoms between two SCF runs.", "barrier_in_doubt": "The path is highest at an end point, so it has no barrier, to the accuracy of force_tolerance.", "neb_end_point": "The last end point is at least 0.490 eV higher than another geometry on the same side of the energy maximum, so the barrier from this end point is underestimated.", "lost_moment": "An atom or the cell lost its initial magnetic moment."}, "run_times": ["a first look at one charge, with several r²SCAN relaxations side by side, in our DFT code (81 atoms): 179 s on 16 vCPUs (AMD EPYC).", "a stretch of the search, which is many r²SCAN relaxations and elastic bands, in our DFT code, 4 runs (81 to 321 atoms): 1,558 to 6,330 s each on 16 vCPUs (AMD EPYC).", "r²SCAN single point, in our DFT code, 2 runs (81 atoms): 20 to 22 s each on 16 vCPUs (AMD EPYC).", "r²SCAN single point, at the higher cutoff and on the finer mesh, in our DFT code, 6 runs (321 atoms): 160 to 231 s each on 16 vCPUs (AMD EPYC).", "relaxations in r²SCAN and then in HSE06, in our DFT code, 2 runs (81 atoms): 89 to 98 s each on 16 vCPUs (AMD EPYC).", "elastic bands in r²SCAN and then in HSE06, with their ends' relaxations, in our DFT code, 4 runs (81 atoms): 363 to 574 s each on 16 vCPUs (AMD EPYC).", "HSE06 single point, in our DFT code (81 atoms): 61 s on 16 vCPUs (AMD EPYC).", "r²SCAN single points that test a closed shell against spin-polarised states, in our DFT code (321 atoms): 584 s on 16 vCPUs (AMD EPYC).", "r²SCAN and HSE06 single points that test a closed shell against spin-polarised states, in our DFT code, 2 runs (81 atoms): 135 to 237 s each on 16 vCPUs (AMD EPYC)."]}